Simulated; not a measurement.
{"formula": "CaLaC", "space_group": "C2/m", "property": "magnetic ground state among collinear orders", "method": {"name": "r²SCAN", "program": "dft", "known_error": "On metals with no moment on V to Ni or in an f shell in our tests, it told rightly whether a magnet has a net moment or is an antiferromagnet in 4 of 7, gave moments to 7 of 18 that have no magnetic order, and made weak magnets' moments several times too large. Its competing phases and elements may have used any of our builds. Put on one zero, their energies agreed within 0.13 meV per atom in nine of ten, but about one magnetic run in fifty ended in another state."}, "notes": ["The moments are spins alone, and a site's is that within a sphere whose radius is about 0.4 of its atom's shortest bond."], "caution": "Some of these results are doubtful; see the notes after them.", "values": {"magnetic_order": "antiferromagnetic", "kind_of_order_is_decided_in_this_method": true, "net_moment_μB_per_formula_unit": 0.0, "site_moments_μB": {"La": [0.02, -0.02]}, "list_of_orders": [{"order": "the ground state's order (spins opposed in all of the La–La pairs at 3.63 Å, none at 3.87 Å and none at 3.93 Å)", "energy_meV_per_magnetic_atom": -16.3}, {"order": "spins opposed in none of the La–La pairs at 3.63 Å, none at 3.87 Å and all at 3.93 Å", "energy_meV_per_magnetic_atom": -13.6}, {"order": "parallel spins", "energy_meV_per_magnetic_atom": 0}]}, "structure": {"cell": {"a": 7.491, "b": 3.888, "c": 13.137, "beta": 96.58}, "sites": [["Ca", "4i", 0.1313, 0, 0.3781], ["La", "4i", 0.3863, 0, 0.1146], ["C", "4i", 0.0815, 0, 0.0272]], "relaxed_in": "r²SCAN", "starting_structure": "a calculated one from the Alexandria database"}, "ground_state": {"method": "r²SCAN", "program": "dft", "energy_above_hull_meV_per_atom": null}, "notes_on_the_results": {"notes": ["By their coarse meshes of k-points, the list's energies can be several meV off.", "Spins are opposed in all of the La–La pairs at 3.62 Å and in none at 3.89 Å. Each spin is spread over several atoms or lies between them. The spin density's absolute value adds up to 0.84 μB per formula unit, and the moments within atomic spheres, without their signs, to 0.02. The state that counts as parallel spins has a net moment of 0.56 μB per formula unit, though part of that state's own spin density is opposed, so that its absolute value adds up to 0.90. DFT often gives a metal weak moments that the real one lacks, so this one's may not be real.", "This is the lowest state found from 17 collinear starts. The list's distances and energies, per La, are from rougher runs with fewer k-points, on the structure relaxed from parallel spins. With the two compared states relaxed and with the full k-points, this state lies 21 meV per La below parallel spins. Most of the moment lies outside the spheres of the atoms that count as magnetic, so these energies aren't couplings between those atoms' spins. The list leaves out the starts that lost their opposed spins, or that were compared only on other k-points, and some higher states."]}}